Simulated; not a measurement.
{"formula": "Nb2Ni9Al", "space_group": "P4/mmm", "property": "orbital make-up of the electronic states", "method": {"name": "r²SCAN, with Löwdin's projections of the states", "program": "our DFT code", "known_error": "In our tests on 61 crystals, our DFT code and VASP agreed within 0.05 eV on a centre and 1 point on a share nine times in ten, but another choice of orbitals often changes a share by 10 to 60% of itself, and typically moves a centre by 0.1 eV, or by 0.3 for an early metal's d and 0.7 for a metal's p."}, "notes": ["Our DFT code projects the states on free atoms' orbitals, made orthogonal by Löwdin's method, and our own script averages over energy, so counts and shares are approximate.", "A shell's centre is the mean energy of the middle 80% of its filled states, over all its element's atoms, and its marks are the means around their 10% and 90% points. Its count includes its share of the bonds, so a formally empty shell has one too.", "Energies are from the Fermi level, and states are counted down to −12 eV, or −17 for Nb 4d and Al 3p. A shell may have gaps between its marks, so its centre is a mean and needn't be a level. Weight in a distant band can pull a mark far out, and the centre too.", "Densities of states are of both spins, and are converged to about 5%, except beside narrow peaks and in dips. Those at the Fermi level are averaged over about 0.1 eV, so beside a steep edge they take in its tail.", "The rest of the states lies in shells that aren't named, such as most elements' outer s, or in no orbital, as between the atoms. Most metals' empty p shells aren't projected on, so their neighbours' counts and shares take in part of that weight."], "structure": {"cell": {"a": 3.616, "c": 10.741}, "sites": [["Nb", "2g", 0, 0, 0.3257], ["Ni", "1c", 0.5, 0.5, 0], ["Ni", "2e", 0, 0.5, 0.5], ["Ni", "2h", 0.5, 0.5, 0.3324], ["Ni", "4i", 0, 0.5, 0.1621], ["Al", "1a", 0, 0, 0]], "relaxed_in": "r²SCAN", "starting_structure": "a calculated one from the Alexandria database"}, "values": {"filled_shells": {"Nb 4d": {"electrons_per_atom": 4.4, "centre_eV": -4.01, "lower_mark_eV": -5.8, "upper_mark_eV": -1.6}, "Ni 3d": {"electrons_per_atom": 8.8, "centre_eV": -2.69, "lower_mark_eV": -4.5, "upper_mark_eV": -1.3}, "Al 3p": {"electrons_per_atom": 2.6, "centre_eV": -4.52, "lower_mark_eV": -7.4, "upper_mark_eV": -1.4}}, "states_at_the_fermi_level_per_eV_per_atom": 0.69, "mean_states_per_eV_per_atom_in_ranges_from_the_fermi_level": {"−1.5 to 0 eV": 0.77, "−0.3 to 0 eV": 0.29, "0 to 0.3 eV": 1.49, "0 to 1.5 eV": 0.88}, "shares_at_the_fermi_level_percent": {"Ni 3d": 50, "Nb 4d": 34, "Al 3p": 7, "the rest": 9}, "states_at_the_fermi_level_per_eV_per_atom_of_its_element": {"Nb 4d": 1.41, "Ni 3d": 0.46, "Al 3p": 0.58}}, "ground_state": {"method": "r²SCAN", "program": "our DFT code", "energy_above_hull_meV_per_atom": 46, "magnetic_order": "none"}, "notes_on_the_results": {"notes": ["Within 1.5 eV of the Fermi level the density of states, per eV and atom and averaged over about 0.1 eV, is highest (1.92) at +0.30 eV. It stays above half of that from +0.08 to +0.62 eV. Within 1.5 eV of the Fermi level it is lowest (0.089) at −0.45 eV."]}, "run_times": {"this_property": ["Our DFT code, r²SCAN single point with density of states (12 atoms, 400 k-points, 1,944-point k-mesh for the density of states): 23 s on 16 vCPUs (AMD EPYC)."]}}